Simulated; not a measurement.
{"formula": "NH4CN7", "space_group": "P2_1", "property": "spin–orbit splittings at the band edges", "method": {"name": "r²SCAN with spin–orbit coupling", "program": "dft", "known_error": "In our tests on 11 semiconductors with no atom heavier than tellurium, r²SCAN's split-off energies were typically 5% under the measured ones (in Carrier and Wei, arXiv:cond-mat/0403409), while its gaps are usually too narrow, and its spin splittings have had only one test against measurement (Sakano et al., arXiv:1205.3005)."}, "notes": ["The bands, and so the gap, were made self-consistent with spin–orbit coupling, with no atom moved.", "Coordinates of k are in the reciprocal axes of the conventional cell.", "The remaining notes are on the crystal's structure and ground state.", "In a crystal of molecules, the gap in r²SCAN+rVV10 was typically 35 to 45% narrower than by G₀W₀ in our tests."], "structure": {"cell": {"a": 3.695, "b": 6.914, "c": 9.856, "beta": 100.37}, "sites": [["C", "2a", 0.0405, 0, 0.2218], ["H", "2a", 0.3569, 0.8019, 0.6493], ["H", "2a", 0.2983, 0.4374, 0.2669], ["H", "2a", 0.3387, 0.047, 0.6404], ["H", "2a", 0.3597, 0.4245, 0.4406], ["N", "2a", 0.0579, 0.8076, 0.2265], ["N", "2a", 0.0579, 0.2644, 0.6561], ["N", "2a", 0.0805, 0.5768, 0.6703], ["N", "2a", 0.1348, 0.1179, 0.1191], ["N", "2a", 0.1407, 0.4228, 0.5953], ["N", "2a", 0.2574, 0.0351, 0.0265], ["N", "2a", 0.3729, 0.9807, 0.9351], ["N", "2a", 0.4892, 0.4269, 0.3549]], "relaxed_in": "r²SCAN+rVV10", "starting_structure": "a measured one from the Crystallography Open Database"}, "values": {"r²SCAN_gap_without_the_coupling_eV": 3.76, "r²SCAN_gap_with_the_coupling_eV": 3.76, "valence_top_at": "zone-boundary point k = (0.5, 0, 0)", "conduction_bottom_at": "near k = (0.28, 0, 0.36)", "valence_spin_splitting_meV": 0, "valence_spin_splitting_coefficient_α_eV_Å": "under 0.05", "conduction_spin_splitting_meV": 2}, "ground_state": {"method": "r²SCAN+rVV10", "program": "dft", "energy_above_hull_meV_per_atom": 311, "magnetic_order": "none"}, "notes_on_the_results": {"notes": ["Without the coupling, neither edge is a threefold level that lies clear of the other bands, so no split-off energy is given.", "Spins at the valence edge: the band's two branches lie within 1 meV of each other. Near the zone-boundary point k = (0.5, 0, 0) they have no splitting that is linear in k, or one with a coefficient under 0.05 eV Å.", "Spins at the conduction edge: the band's two branches lie 2.0 meV apart. The edge is a valley away from the k-points at which time reversal makes them meet, so it has no linear coefficient.", "The remaining notes are on the crystal's structure and ground state.", "Its volume ends 6% smaller than in the measured structure from which it began. The calculation leaves out thermal and zero-point expansion."]}, "run_times": {"this_property": ["r²SCAN single point (26 atoms, 36 k-points): 14 s on 4 vCPUs (AMD EPYC).", "r²SCAN single point (26 atoms, 144 k-points): 11 s on 16 vCPUs (AMD EPYC).", "r²SCAN single point with band energies, 2 runs (26 atoms, 36 k-points): 8 s (bands at 26 k-points) and 14 s (bands at 103 k-points) on 16 vCPUs (AMD EPYC).", "r²SCAN single point with band energies (26 atoms, 36 k-points, bands at 20 k-points): 20 s on 4 vCPUs (AMD EPYC).", "r²SCAN+SOC single point with band energies (26 atoms, 36 k-points, with a search for the band edges over many further k-points): 41 s on 16 vCPUs (AMD EPYC).", "Together these used 22 vCPU-minutes."]}}